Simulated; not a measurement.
{"formula": "YZr5Al3", "space_group": "P6_3/mcm", "property": "plasma frequency and Fermi velocity", "method": {"name": "r²SCAN", "program": "The DFT code and BoltzTraP2 26.3.1", "known_error": "In our tests on 28 metals, its plasma frequencies missed the measured ones by 13% in the median and were mostly too high, most of all in the magnets Fe and FeSn, at 1.7 and 2.6 times the measured."}, "notes": ["BoltzTraP2 interpolated the bands from 768 irreducible k-points. The sums over the Fermi surface are at 300 K, without spin–orbit coupling. The plasma frequency is Drude's, unscreened. All electrons are taken to have one mean free path λ, which isn't calculated. Correlations that make electrons heavier are left out."], "structure": {"cell": {"a": 8.576, "c": 6.025}, "sites": [["Y", "2b", 0, 0, 0], ["Zr", "4d", "1/3", "2/3", 0], ["Zr", "6g", 0.338, 0, 0.25], ["Al", "6g", 0.6632, 0, 0.25]], "relaxed_in": "r²SCAN", "starting_structure": "a calculated one from the Alexandria database"}, "values": {"plasma_frequency_eV": 3.08, "rms_fermi_velocity_1e5_m_per_s": 3.26, "resistivity_times_mean_free_path_1e-16_ohm_m2": 18.0, "lowest_plasma_frequency_eV": 2.89, "highest_plasma_frequency_eV": 3.43, "resistivity_times_mean_free_path_along_best_axis_1e-16_ohm_m2": 14.0, "resistivity_times_mean_free_path_along_worst_axis_1e-16_ohm_m2": 20.9}, "ground_state": {"method": "r²SCAN", "program": "dft", "energy_above_hull_meV_per_atom": 69, "magnetic_order": "none"}, "notes_on_the_results": {"notes": ["The plasma frequency is 2.89 eV in the ab plane and 3.43 along c, with a root mean square of 3.08. On their own k-mesh, these sums have 0.73 states per eV and atom at the Fermi level.", "The resistivity times λ is 20.9 × 10⁻¹⁶ Ω m² in the ab plane and 14.0 along c, with a harmonic mean of 18.0."]}, "run_times": {"this_property": ["r²SCAN single point with band energies, 9 runs (18 atoms, 175 k-points): from 9 s (bands at 35 k-points) to 48 s (bands at 768 k-points) on 16 vCPUs, summing to 4.2 min.", "BoltzTraP2, band interpolation and Boltzmann transport, 5 runs (18 atoms, 12 bands): from 4 s (60 irreducible k-points) to 12 s (768 irreducible k-points) on 4 vCPUs (Intel Xeon), summing to 29 s.", "Together these used 69 vCPU-minutes."]}}